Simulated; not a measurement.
{"formula": "Mo3Sb7", "space_group": "Im-3m", "property": "relaxed structure and ground state", "method": {"name": "vdW-DF2", "program": "VASP 6.6.1", "in_general": "The crystal is relaxed with density functional theory in VASP, a plane-wave PAW code, using vdW-DF2, a nonlocal van der Waals functional, with spin. DFT starts from a learned potential's guess (PET-MAD or PET-OMat) where that lies near the starting structure, and from the starting structure too where the guess goes far. A few collinear magnetic orders are tried wherever a moment survives, and the relaxation keeps the starting symmetry unless such an order lowers it. All this is at 0 K, for perfectly ordered crystals, without zero-point energy, spin–orbit coupling or a Hubbard U. VASP gives the energies, forces and stresses, and our own optimiser moves the atoms and the cell, with the stress corrected for the finite cutoff."}, "values": {"volume_Å3_per_atom": 25.13, "density_g_per_cm3": 7.53, "formation_energy_eV_per_atom": 0.249, "band_gap_eV": 0.0, "magnetic_order": "none"}, "structure": {"cell": {"a": 10.018}, "sites": [["Mo", "12e", 0.342, 0, 0], ["Sb", "12d", 0.25, 0, 0.5], ["Sb", "16f", 0.1602, 0.1602, 0.1602]], "relaxed_in": "vdW-DF2", "starting_structure": "a calculated one from the Alexandria database", "before_relaxation": {"space_group": "Im-3m", "cell": {"a": 9.648}, "sites": [["Mo", "12e", 0.3409, 0, 0], ["Sb", "12d", 0.25, 0, 0.5], ["Sb", "16f", 0.1603, 0.1603, 0.1603]]}}, "notes_on_the_results": {"notes": ["Relaxed Mo₃Sb₇: space group Im-3m, 20 atoms in the primitive cell, 25.13 Å³ per atom, 7.53 g/cm³", "Neighbours: Mo has 8 Sb (4 at 2.91 and 4 at 2.96 Å) and 1 Mo at 3.17 Å. Sb1 has 4 Mo at 2.96 Å. Sb2 has 3 Mo at 2.91 Å and 4 Sb (1 at 3.12 and 3 at 3.21 Å).", "Formation energy: 0.249 eV per atom, from bcc Mo (space group Im-3m) and rhombohedral Sb (space group R-3m).", "Magnetism: no moments. No lower state came from starting with parallel or opposed spins.", "Band gap (vdW-DF2): none, so it is a metal. The density of states at the Fermi level, averaged over about 0.1 eV, is 1.09 per eV per atom."]}, "run_times": {"this_calculation": ["The learned potential PET-MAD, first guess at the structure, which DFT may not use (20 atoms): 14 s on 4 vCPUs (AMD EPYC).", "VASP, vdW-DF2 single point, 9 runs: from 2.5 min (20 atoms, 3×3×3 k-mesh, spin-polarised, light settings) to 39 min (40 atoms, 32 k-points, spin-polarised, light settings) on 32 vCPUs, summing to 2.0 h.", "The learned potential PET-OMat, finite-difference Hessian to precondition DFT's relaxation (20 atoms): 8 s on 4 vCPUs (Intel Xeon).", "VASP, vdW-DF2 relaxation (20 atoms, 4×4×4 k-mesh, 4 steps): 11 min on 32 vCPUs (AMD EPYC).", "VASP, vdW-DF2 single point with band energies (20 atoms, 5×5×5 k-mesh, bands at 19 k-points): 9.0 min on 32 vCPUs (AMD EPYC).", "Together these used 76 vCPU-hours."]}}